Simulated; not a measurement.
{"formula": "LaS", "space_group": "Fm-3m", "property": "relaxed structure and ground state", "method": {"name": "r²SCAN", "program": "dft", "in_general": "The crystal is relaxed with density functional theory in a plane-wave PAW code, using r²SCAN, a meta-GGA functional, with spin. DFT starts from a learned potential's guess (PET-MAD or PET-OMat) where that lies near the starting structure, and from the starting structure too where the guess goes far. A few collinear magnetic orders are tried wherever a moment survives, and the relaxation keeps the starting symmetry unless such an order lowers it. All this is at 0 K, for perfectly ordered crystals, without zero-point energy, spin–orbit coupling, a Hubbard U or long-range dispersion forces."}, "structure": {"cell": {"a": 5.888}, "sites": [["La", "4a", 0, 0, 0], ["S", "4b", 0.5, 0.5, 0.5]], "relaxed_in": "r²SCAN", "starting_structure": "a measured one from the Crystallography Open Database", "before_relaxation": {"space_group": "Fm-3m", "cell": {"a": 5.854}, "sites": [["La", "4a", 0, 0, 0], ["S", "4b", 0.5, 0.5, 0.5]]}}, "values": {"volume_Å3_per_atom": 25.52, "density_g_per_cm3": 5.56, "formation_energy_eV_per_atom": -2.435, "cohesive_energy_eV_per_atom": 5.88, "band_gap_eV": 0.0, "magnetic_order": "none"}, "measured": ["Measured at an unlisted temperature: a = 5.854 Å (High Temperature Science 2, 398, 1970; COD 1539531). The relaxed volume is 1.8% larger."], "notes_on_the_results": {"notes": ["Relaxed LaS: space group Fm-3m, 2 atoms in the primitive cell, 25.52 Å³ per atom, 5.56 g/cm³", "Neighbours: La has 6 S at 2.94 Å [LaS₆ octahedron]. S has 6 La at 2.94 Å.", "Formation energy: −2.435 eV per atom, from double hcp La (space group P6_3/mmc) and orthorhombic S₈ (space group Fddd).", "Cohesive energy: 5.88 eV per atom, from free atoms. The elements' own are La 3.93, S 2.95. The calculated values leave out spin–orbit coupling.", "Magnetism: no moments. No lower state came from starting with parallel spins.", "Band gap (r²SCAN): none, so it is a metal. The density of states at the Fermi level, averaged over about 0.1 eV, is 0.59 per eV per atom."]}, "run_times": {"this_calculation": ["r²SCAN single point, 4 runs (2 atoms): from 1 s (10×10×10 k-mesh, light settings) to 9 s (10×10×10 k-mesh, spin-polarised, light settings) on 4 vCPUs (Intel Xeon), summing to 18 s.", "r²SCAN relaxation, 2 runs (2 atoms): 5 s (12×12×12 k-mesh, 4 steps) and 5 s (16×16×16 k-mesh, 2 steps) on 4 vCPUs (Intel Xeon).", "r²SCAN single point with band energies (2 atoms, 1,024 k-points, bands at 145 k-points): 5 s on 4 vCPUs (Intel Xeon).", "Together these used 2.2 vCPU-minutes."]}}